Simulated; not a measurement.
{"formula": "CsHgZnCl5", "space_group": "C2/c", "property": "electric field gradients and quadrupole couplings", "method": {"name": "r²SCAN+rVV10", "program": "dft", "known_error": "These runs use's own PAW data, which differ from the ground state's."}, "notes": ["The gradients are for atoms at rest. Vzz is the tensor's principal value of largest size. A coupling is the size of eQVzz/h, for the isotope's tabulated quadrupole moment Q (Stone, IAEA, INDC(NDS)-0833, 2021). A site's number counts its element's sites in the structure's order.", "Spin–orbit coupling is left out, which can move the gradients at and beside Hg. In our tests it moved some heavy elements' by next to nothing, and Bi's in Bi₂Se₃ by over half.", "We haven't compared a gradient at Hg with measurement, so the known error doesn't cover it.", "The remaining notes are on the crystal's structure and ground state.", "The gap of a halide in r²SCAN+rVV10 is typically 25 to 35% too narrow, by our tests."], "structure": {"cell": {"a": 9.008, "b": 12.341, "c": 9.069, "beta": 111.83}, "sites": [["Cs", "4e", 0, 0.3589, 0.25], ["Hg", "4a", 0, 0, 0], ["Zn", "4e", 0, 0.6918, 0.25], ["Cl", "4e", 0, 0.0809, 0.25], ["Cl", "8f", 0.1112, 0.2041, 0.6125], ["Cl", "8f", 0.1842, 0.4108, 0.9402]], "relaxed_in": "r²SCAN+rVV10", "starting_structure": "a calculated one from the Alexandria database"}, "values": {"sites": {"Cs": {"Vzz_1e21_V_per_m2": 4.79, "asymmetry": 0.21, "isotope": "133Cs", "quadrupole_coupling_size_MHz": 0.397, "highest_NQR_line_MHz": 0.085}, "Hg": {"Vzz_1e21_V_per_m2": -24.3, "asymmetry": 0.62, "Vzz_axis": "towards a neighbouring Cl", "isotope": "201Hg", "quadrupole_coupling_size_MHz": 227, "highest_NQR_line_MHz": 121}, "Zn": {"Vzz_1e21_V_per_m2": -1.18, "asymmetry": 0.62, "isotope": "67Zn", "quadrupole_coupling_size_MHz": 3.47, "highest_NQR_line_MHz": 0.978}, "Cl1": {"Vzz_1e21_V_per_m2": 18.7, "asymmetry": 0.58, "isotope": "35Cl", "quadrupole_coupling_size_MHz": 37.0, "highest_NQR_line_MHz": 19.5}, "Cl2": {"Vzz_1e21_V_per_m2": 11.3, "asymmetry": 0.59, "isotope": "35Cl", "quadrupole_coupling_size_MHz": 22.3, "highest_NQR_line_MHz": 11.8}, "Cl3": {"Vzz_1e21_V_per_m2": 12.2, "asymmetry": 0.35, "isotope": "35Cl", "quadrupole_coupling_size_MHz": 24.2, "highest_NQR_line_MHz": 12.3}}}, "ground_state": {"method": "r²SCAN+rVV10", "program": "dft", "energy_above_hull_meV_per_atom": 38, "magnetic_order": "none"}, "run_times": {"this_property": ["r²SCAN+rVV10 single point with electric field gradients (16 atoms, 84 k-points): 61 s on 4 vCPUs (Intel Xeon)."]}}